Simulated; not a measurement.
{"conductor": "Mo (bcc)", "grain_boundary": "asymmetric 61.9° boundary (1 -5 5)/(-7 -1 1) (Σ17)", "guest": "O", "series": ["One O atom in each repeat of the asymmetric 61.9° boundary (1 -5 5)/(-7 -1 1) (Σ17) of Mo (bcc)"], "method_of_the_energies": "Plane-wave PAW DFT in our DFT code, at 0 K, without vibrations or spin–orbit coupling. The periodic cell has 276 atoms, and two boundaries about 15 Å apart, which an inversion makes alike. r²SCAN relaxed its atoms (to 0.015 eV/Å, on a coarser mesh, and without the program's test for saddles) and its third vector. The energies are single points on a mesh of 14 k-points in the whole zone, in a single layer along the normal, with a Gaussian smearing of 0.15 eV extrapolated to none, and with the search for lower electronic states on. Those in PBEsol and RPBE are on r²SCAN's structures, scaled evenly to each method's own bulk volume. The plane waves fade out smoothly around 540 eV in r²SCAN, 510 eV in PBEsol and 510 eV in RPBE. The segregation energy is the cost of moving the guest to the boundary from the perfect crystal, so a negative one favours the boundary. In the perfect crystal the guest has the lowest of 3 forms that r²SCAN relaxed, in holes that a learned potential proposed or in an atom's place. That cell is fixed, and has 144 sites and 64 k-points. Any of the host's atoms that are gained or lost count at the bulk's energy. The clean boundary has the same cutoffs and k-points.", "method_of_the_resistance": "Landauer transmission at zero bias between two semi-infinite perfect crystals, from plane-wave PAW DFT in our DFT code, in r²SCAN, PBEsol and LAK (the meta-GGA of Lebeda, Aschebrock and Kümmel), all on one structure. The junction's potential comes from a slab of 411 atoms, with about 15 Å or more of each crystal, k-points that span 38 Å or more, a Gaussian smearing of 0.1 eV and no search for lower electronic states. Each crystal's potential comes from a bulk run of its own. The plane waves fade out smoothly around 540 eV in r²SCAN, 510 eV in PBEsol and 570 eV in LAK. The conductance per area, G, is averaged over the electrons' energies at 300 K, with the atoms at rest, and is summed over 38 inequivalent k-points in r²SCAN, on a fixed mesh of 12×6. With G₁ and G₂ the perfect crystals' ballistic conductances, the specific resistance is 1/G − (1/G₁ + 1/G₂)/2, a formula that takes the arriving electrons' directions to be randomised. 1 fΩ m² is 10⁻¹⁵ Ω m². The junction is one boundary of the periodic cell, cut midway to the next on each side, and not relaxed again. The program's second, refined self-consistent run was left out.", "structure_found_by": "The clean boundary is the lowest that r²SCAN relaxed after a search on learned potentials. The learned potential PET-MAD relaxed one O atom in each of 236 of the boundary's holes, which gave 60 unlike sites that lie within 4 Å of its plane and beside a disturbed atom. This series takes that potential's three lowest, and others spread evenly over its ranks. This one was number 7 from the lowest, and r²SCAN relaxed it, with no annealing. The guests repeat with the cell.", "tests": "For three lone O and C atoms at such boundaries in Ru and Cu, finer meshes at the boundary changed the segregation energy by at most 0.025 eV (2.5%). A finer sum over k-points, with 15 Å of each crystal in place of 11, changed the added resistance by at most 3% of itself. Thicker grains weren't tested with a guest. Without one, grains about 1.7 times as thick changed the resistance by 7% in MoSi2, by 4% in Cu and by under 2% in seven other conductors. On 15 ordered grain boundaries in 11 conductors, 25 Å of each crystal in the slab changed the resistance by at most 0.5%. As a second code, SIESTA with TBtrans repeated 21 of our smaller general boundaries and faults in PBEsol, on the same structures and by the same formula. Of those, 9 had guests, and all were drawn at random. Our DFT code's whole resistance differed from SIESTA's by a median 0.9%, and by at most 19%.", "lab_check": "We found no usable measurement of what a known amount of an impurity adds to a boundary's resistance. On elemental metals' clean boundaries this method missed its lab check, as in earlier studies, since real polycrystals resisted up to several times as much. These energies haven't been compared with measurements.", "geometry": {"chosen": "At random, from the boundaries with unlike planes on the two sides that fit a small periodic cell, are turned by over 15° and lie over 10° from a symmetric one, leaving out those near Σ3 to Σ11. It stands for a general boundary, but isn't a draw from a real film's.", "lower grain": {"plane": "(1 -5 5)", "along_x": "[0 -1 -1]"}, "upper grain": {"plane": "(-7 -1 1)", "along_x": "[0 -1 -1]"}, "disorientation_deg": 61.9, "that_smallest_equivalent_rotation's_axis_from_the_boundary's_normal_deg": 37, "sigma": 17, "largest_strain_of_either_grain_in_the_plane_percent": 0.0, "r²SCAN_lattice_constants_A": [3.151, 3.151, 3.151]}, "doubts": ["Some of these results are doubtful; see the notes after them."], "guests_per_nm2": 0.71, "segregation_energy_eV": {"r²SCAN": -2.25, "PBEsol": -2.3, "RPBE": -2.13}, "resistance": {"r²SCAN": {"specific_resistance_fOhm_m2": 1.03, "conductance_per_fOhm_m2": 0.5365, "perfect_crystal's_ballistic_conductance_per_fOhm_m2": {"lower grain": 1.17, "upper grain": 1.24}, "percent_of_channels_reflected": {"lower grain": 54.1, "upper grain": 56.6}, "percent_that_must_reflect_for_want_of_a_channel_at_the_same_wavevector_of_this_cell": {"lower grain": 4.0, "upper grain": 9.0}, "change_in_the_resistance_on_every_other_k_point_percent": 0.2}, "PBEsol": {"specific_resistance_fOhm_m2": 0.981, "conductance_per_fOhm_m2": 0.5603, "perfect_crystal's_ballistic_conductance_per_fOhm_m2": {"lower grain": 1.21, "upper grain": 1.28}, "percent_of_channels_reflected": {"lower grain": 53.8, "upper grain": 56.1}, "percent_that_must_reflect_for_want_of_a_channel_at_the_same_wavevector_of_this_cell": {"lower grain": 4.0, "upper grain": 9.0}, "change_in_the_resistance_on_every_other_k_point_percent": 0.0}, "LAK": {"specific_resistance_fOhm_m2": 1.1, "conductance_per_fOhm_m2": 0.5093, "perfect_crystal's_ballistic_conductance_per_fOhm_m2": {"lower grain": 1.13, "upper grain": 1.2}, "percent_of_channels_reflected": {"lower grain": 55.0, "upper grain": 57.5}, "percent_that_must_reflect_for_want_of_a_channel_at_the_same_wavevector_of_this_cell": {"lower grain": 4.0, "upper grain": 10.0}, "change_in_the_resistance_on_every_other_k_point_percent": 0.6}}, "its_range_across_methods_as_percent_of_their_mean": 11.9, "resistivity_that_one_such_boundary_across_a_line_every_10_nm_would_add_uOhm_cm": {"r²SCAN": 10.3, "PBEsol": 9.81, "LAK": 11.0}, "the_clean_boundary": {"r²SCAN_energy_J_m2": 1.98, "specific_resistance_fOhm_m2": {"r²SCAN": 0.952, "PBEsol": 0.899, "LAK": 1.02}}, "added_resistance": {"fOhm_m2": {"r²SCAN": 0.08, "PBEsol": 0.082, "LAK": 0.08}, "as_percent_of_the_clean": {"r²SCAN": 8.4, "PBEsol": 9.1, "LAK": 7.8}, "agreement": "Every method has the resistance rise.", "fOhm_m2_on_every_other_k_point": {"r²SCAN": 0.081, "PBEsol": 0.085, "LAK": 0.071}}, "the_boundary": {"about": "In r²SCAN, against the perfect crystal with as many atoms. An atom is disturbed if its dozen or so nearest neighbours lie, as a root mean square, over 0.27 Å from their places on either side. Those counts, the distances and the holes are of the host's atoms alone. A guest's neighbours reach to 1.25 times its shortest bond to another element, allowing for the atoms' sizes.", "guests": [{"height_over_the_boundary's_plane_A": -2.6, "neighbours_A": [["Mo", 2.13], ["Mo", 2.16], ["Mo", 2.17], ["Mo", 2.19], ["Mo", 2.25], ["Mo", 2.43]], "Voronoi_volume_A3": 11.5, "Bader_charge_e": -1.25}], "the_guest_in_the_bulk": {"sort": "an added atom", "neighbours_A": [["Mo", 1.94], ["Mo", 1.94], ["Mo", 2.12], ["Mo", 2.2], ["Mo", 2.28], ["Mo", 2.42]], "Voronoi_volume_A3": 9.8, "Bader_charge_e": -1.28}, "farthest_that_a_host_atom_moved_A": 1.08, "with_the_guests": {"repeat's_area_A2": 141.8, "excess_volume_A3_per_A2": 0.25, "disturbed_atoms_per_nm2": 33.1, "thickness_of_their_layer_A": 7.5, "change_in_pairs_within_3.8_A_per_nm2": {"Mo–Mo": -7.1}, "shortest_distances_A": {"Mo–Mo": {"here": 2.41, "in_the_bulk": 2.73}}, "roomiest_hole's_distance_to_its_atoms_A": {"here": 2.19, "in_the_bulk": 1.76}}, "clean": {"repeat's_area_A2": 141.8, "excess_volume_A3_per_A2": 0.24, "disturbed_atoms_per_nm2": 29.6, "thickness_of_their_layer_A": 5.2, "change_in_pairs_within_3.8_A_per_nm2": {"Mo–Mo": -5.6}, "shortest_distances_A": {"Mo–Mo": {"here": 2.39, "in_the_bulk": 2.73}}, "roomiest_hole's_distance_to_its_atoms_A": {"here": 2.19, "in_the_bulk": 1.76}}}, "structure": {"repeat_in_the_plane_A": [[8.9117, 0.0, 0.0], [2.2279, 15.9106, 0.0]], "lower_crystal": {"fills_the_heights_below_A": -0.11, "vectors_A": [[-4.4558, 0.0, 0.0], [-2.2279, -15.9106, 0.0], [2.2279, 1.5599, 0.2206]], "atoms_A": [["Mo", 7.798, 7.955, 0.0]]}, "atoms_between_A": [["Mo", 7.792, 7.955, -0.003], ["Mo", 3.348, 7.955, 0.003], ["Mo", 10.028, 9.515, 0.231], ["Mo", 5.567, 9.515, 0.232], ["Mo", 3.344, 11.074, 0.457], ["Mo", 7.793, 11.072, 0.466], ["Mo", 5.57, 12.628, 0.687], ["Mo", 10.023, 12.628, 0.687], ["Mo", 7.794, 14.189, 0.899], ["Mo", 3.342, 14.188, 0.9], ["Mo", 5.571, 15.755, 1.095], ["Mo", 10.027, 15.752, 1.097], ["Mo", 1.118, 1.415, 1.297], ["Mo", 5.573, 1.42, 1.298], ["Mo", 3.348, 2.983, 1.518], ["Mo", 7.801, 2.982, 1.519], ["Mo", 1.115, 4.538, 1.754], ["Mo", 5.574, 4.544, 1.764], ["Mo", 3.345, 6.087, 1.983], ["Mo", 7.796, 6.084, 1.994], ["Mo", 1.098, 7.645, 2.197], ["Mo", 5.574, 7.64, 2.225], ["Mo", 7.798, 9.204, 2.429], ["Mo", 3.337, 9.202, 2.434], ["Mo", 10.026, 10.755, 2.678], ["Mo", 5.566, 10.745, 2.683], ["Mo", 3.34, 12.312, 2.903], ["Mo", 7.799, 12.31, 2.905], ["Mo", 10.025, 13.867, 3.105], ["Mo", 5.571, 13.858, 3.108], ["Mo", 3.348, 15.435, 3.285], ["Mo", 7.801, 15.437, 3.288], ["Mo", 3.349, 1.106, 3.472], ["Mo", 7.802, 1.11, 3.473], ["Mo", 1.121, 2.686, 3.702], ["Mo", 5.578, 2.695, 3.707], ["Mo", 3.349, 4.241, 3.975], ["Mo", 7.795, 4.249, 3.982], ["Mo", 1.13, 5.776, 4.253], ["Mo", 5.59, 5.786, 4.294], ["Mo", 3.264, 7.318, 4.328], ["Mo", 7.849, 7.302, 4.393], ["Mo", 10.022, 8.887, 4.64], ["Mo", 5.598, 8.895, 4.646], ["Mo", 7.785, 10.461, 4.871], ["Mo", 3.345, 10.47, 4.876], ["Mo", 10.03, 12.014, 5.148], ["Mo", 5.575, 12.011, 5.153], ["Mo", 7.803, 13.571, 5.349], ["Mo", 3.342, 13.571, 5.352], ["Mo", 10.033, 15.126, 5.466], ["Mo", 5.574, 15.13, 5.469], ["Mo", 1.122, 0.805, 5.602], ["Mo", 5.578, 0.801, 5.61], ["Mo", 7.806, 2.386, 5.849], ["Mo", 3.357, 2.397, 5.852], ["O", 4.716, 7.001, 5.889], ["Mo", 1.124, 3.964, 6.183], ["Mo", 5.614, 3.935, 6.223], ["Mo", 7.815, 5.451, 6.608], ["Mo", 3.382, 5.461, 6.624], ["Mo", 7.777, 8.381, 6.627], ["Mo", 3.343, 8.448, 6.63], ["Mo", 1.112, 6.958, 6.894], ["Mo", 10.013, 10.073, 7.058], ["Mo", 5.606, 10.058, 7.096], ["Mo", 7.798, 11.713, 7.389], ["Mo", 3.352, 11.704, 7.392], ["Mo", 5.572, 13.357, 7.61], ["Mo", 10.031, 13.351, 7.616], ["Mo", 7.806, 14.945, 7.693], ["Mo", 3.351, 14.956, 7.697], ["Mo", 7.818, 0.576, 7.718], ["Mo", 3.343, 0.584, 7.72], ["Mo", 1.125, 2.007, 7.91], ["Mo", 5.584, 1.973, 7.925], ["Mo", 5.575, 7.247, 7.951], ["Mo", 3.321, 3.468, 8.394], ["Mo", 7.849, 3.456, 8.409], ["Mo", 1.131, 4.975, 8.863], ["Mo", 7.827, 9.283, 8.869], ["Mo", 3.335, 9.291, 8.884], ["Mo", 5.591, 4.776, 8.953], ["Mo", 10.038, 11.325, 9.319], ["Mo", 5.577, 11.335, 9.333], ["Mo", 7.845, 6.635, 9.451], ["Mo", 3.31, 6.633, 9.491], ["Mo", 3.35, 13.362, 9.67], ["Mo", 7.807, 13.362, 9.673], ["Mo", 5.581, 15.506, 9.981], ["Mo", 10.032, 15.509, 9.986], ["Mo", 5.587, 8.815, 10.2], ["Mo", 10.03, 8.787, 10.22], ["Mo", 5.577, 2.092, 10.386], ["Mo", 1.127, 2.09, 10.397], ["Mo", 7.806, 11.0, 10.769], ["Mo", 3.35, 11.001, 10.779], ["Mo", 7.818, 4.26, 10.845], ["Mo", 3.347, 4.258, 10.844], ["Mo", 10.034, 13.175, 11.156], ["Mo", 5.578, 13.18, 11.158], ["Mo", 5.581, 6.386, 11.183], ["Mo", 1.127, 6.374, 11.236], ["Mo", 3.351, 15.391, 11.452], ["Mo", 7.808, 15.389, 11.46], ["Mo", 7.813, 8.497, 11.78], ["Mo", 3.347, 8.496, 11.783], ["Mo", 7.812, 1.684, 11.824], ["Mo", 3.349, 1.682, 11.826], ["Mo", 5.58, 3.895, 12.286], ["Mo", 10.034, 10.673, 12.293], ["Mo", 1.125, 3.892, 12.294], ["Mo", 5.576, 10.688, 12.306], ["Mo", 7.811, 12.886, 12.715], ["Mo", 3.343, 12.887, 12.716], ["Mo", 7.804, 6.06, 12.749], ["Mo", 3.356, 6.06, 12.752], ["Mo", 5.579, 15.093, 13.059], ["Mo", 10.033, 15.094, 13.06], ["Mo", 5.578, 8.207, 13.271], ["Mo", 10.033, 8.204, 13.296], ["Mo", 5.577, 1.362, 13.412], ["Mo", 1.123, 1.357, 13.419], ["Mo", 7.805, 10.378, 13.795], ["Mo", 3.349, 10.38, 13.799], ["Mo", 7.805, 3.546, 13.854], ["Mo", 3.351, 3.548, 13.854], ["Mo", 5.577, 12.577, 14.213], ["Mo", 10.031, 12.578, 14.218], ["Mo", 5.579, 5.73, 14.33], ["Mo", 1.122, 5.73, 14.349], ["Mo", 3.349, 14.785, 14.563], ["Mo", 7.803, 14.789, 14.565], ["Mo", 7.806, 7.898, 14.861], ["Mo", 3.348, 7.899, 14.862], ["Mo", 7.806, 1.067, 14.932], ["Mo", 3.348, 1.068, 14.933], ["Mo", 10.032, 10.073, 15.349], ["Mo", 5.578, 10.071, 15.351]], "upper_crystal": {"fills_the_heights_above_A": 15.361, "vectors_A": [[-4.4558, 0.0, 0.0], [2.228, -15.9106, 0.0], [0.0, -6.8634, 0.2206]], "atoms_A": [["Mo", 10.033, 3.232, 15.471]]}}, "notes_on_the_results": {"doubts": ["The host has changed its form, which the added resistance includes. With the guests taken out again, r²SCAN relaxes it to 0.19 eV a repeat above the clean form, where it has 1.01 fΩ m² against the clean form's 0.952."]}, "run_times": ["relaxations of the guest in the boundary's holes, on the learned potential PET-MAD (276 atoms): 1,483 s on 32 vCPUs (AMD EPYC).", "r²SCAN relaxation of the boundary with its guest, in our DFT code (276 atoms): 23 s on one H200.", "r²SCAN single points of the grains' perfect crystals, in our DFT code (1 atoms): 9 s on one H200.", "r²SCAN relaxation of the clean boundary, in our DFT code (274 atoms): 12 s on one H200.", "relaxations of the guest in the perfect crystal's holes, on the learned potential PET-MAD (145 atoms): 72 s on 32 vCPUs (AMD EPYC).", "r²SCAN relaxation of the guest in the perfect crystal, in our DFT code, 3 runs (144 to 145 atoms): 22 to 33 s each on one H200.", "r²SCAN single point of the perfect supercell, in our DFT code, 2 runs (144 atoms): 8 to 79 s each on one H200.", "r²SCAN single point of the guest in the perfect crystal, in our DFT code (145 atoms): 90 s on one H200.", "PBEsol relaxation of the bulk, in our DFT code (1 atoms): 7 s on 16 vCPUs (AMD EPYC).", "PBEsol single point of the guest in the perfect crystal, in our DFT code (145 atoms): 57 s on one H200.", "PBEsol single point of the perfect supercell, in our DFT code (144 atoms): 38 s on one H200.", "RPBE relaxation of the bulk, in our DFT code (1 atoms): 9 s on 16 vCPUs (AMD EPYC).", "RPBE single point of the guest in the perfect crystal, in our DFT code (145 atoms): 58 s on one H200.", "RPBE single point of the perfect supercell, in our DFT code (144 atoms): 38 s on one H200.", "r²SCAN single point of the bicrystal with its guests, in our DFT code (276 atoms): 161 s on one H200.", "r²SCAN single points of the grains' perfect crystals, in our DFT code (1 atoms): 15 s on one H100.", "PBEsol single point of the bicrystal with its guests, in our DFT code (276 atoms): 88 s on one H200.", "PBEsol single points of the grains' perfect crystals, in our DFT code (1 atoms): 26 s on one H200.", "RPBE single point of the bicrystal with its guests, in our DFT code (276 atoms): 83 s on one H100.", "RPBE single points of the grains' perfect crystals, in our DFT code (1 atoms): 10 s on one H200.", "r²SCAN single point of the bicrystal, in our DFT code (274 atoms): 152 s on one H200.", "PBEsol single point of the bicrystal, in our DFT code (274 atoms): 77 s on one H200.", "RPBE single point of the bicrystal, in our DFT code (274 atoms): 82 s on one H200.", "r²SCAN transmission in our DFT code, 3 runs (410 to 411 atoms): 477 to 498 s each on one H200.", "PBEsol transmission in our DFT code, 2 runs (410 to 411 atoms): 423 to 430 s each on one H200.", "LAK transmission in our DFT code, 2 runs (410 to 411 atoms): 513 to 528 s each on one H200.", "r²SCAN relaxation of the boundary with its guests taken out again, in our DFT code (274 atoms): 21 s on one H200."]}